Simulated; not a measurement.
{"formula": "Y2Ti2O7", "space_group": "Cmc2_1", "property": "band gap under pressure", "method": {"name": "r²SCAN, from cells of slightly less and more volume with the shape and atoms relaxed, at 0 K", "program": "dft", "known_error": "In our tests of r²SCAN on nine mostly stiff crystals without moments, the gap's dE/d ln V was on average 1.0 eV from the measured one and its dE/dP 7 meV per GPa, though a soft crystal's error per GPa can be many times that."}, "notes": ["The remaining notes are on the crystal's structure and ground state.", "In a wide-gap oxide of Ti, V, Nb, Ta, Mo or W, the gap in r²SCAN is typically 0 to 15% below the measured edge of absorption, by our tests."], "caution": "Some of these results are doubtful; see the notes after them.", "values": {"gap_slope_with_pressure_meV_per_GPa": null, "gap_slope_with_log_volume_eV": null, "least_direct_gap_slope_with_log_volume_eV": -0.99, "hydrostatic_bulk_modulus_GPa": 151}, "measured": ["Measured on Y2Ti2O7 (Fd-3m): bulk modulus 170.7 GPa (single crystal, resonant ultrasound spectroscopy)."], "structure": {"cell": {"a": 3.704, "b": 25.003, "c": 5.611}, "sites": [["Y", "4a", 0, 0.0472, 0], ["Y", "4a", 0, 0.206, 0.4433], ["Ti", "4a", 0, 0.3377, 0.5011], ["Ti", "4a", 0, 0.4338, 0.0271], ["O", "4a", 0, 0.046, 0.5845], ["O", "4a", 0, 0.1476, 0.0683], ["O", "4a", 0, 0.2771, 0.707], ["O", "4a", 0, 0.2982, 0.235], ["O", "4a", 0, 0.3711, 0.8945], ["O", "4a", 0, 0.4113, 0.3652], ["O", "4a", 0, 0.4789, 0.7551]], "relaxed_in": "r²SCAN", "starting_structure": "a guess, made by putting other elements into another crystal's structure, and relaxing or resizing it with learned potentials"}, "ground_state": {"method": "r²SCAN", "program": "dft", "energy_above_hull_meV_per_atom": 61, "band_gap_eV": 3.74, "magnetic_order": "none"}, "notes_on_the_results": {"notes": ["With 2% less and more volume (steps of 0.02 in ln V), and the shape and atoms relaxed, the pressure changes by +3.16 and −2.88 GPa, which is a bulk modulus of 151 GPa. Each 1% of volume changes a by 0.00%, b by 0.43% and c by 0.57%.", "The r²SCAN gap changes by −20 meV when squeezed and by +11 meV when stretched. Those make no single slope, as the bottom of the conduction bands moves to another k-point when squeezed. The squeezed side alone gives a dE/d ln V of 1.01 eV and the stretched side 0.55, and neither counts as a result.", "The least direct gap changes by +18 meV when squeezed and by −21 meV when stretched, so its dE/d ln V is −0.99 eV and its dE/dP is 6.6 meV per GPa.", "A slope of under 1 eV in the volume is within the method's error, so even its sign is unsure.", "The remaining notes are on the crystal's structure and ground state.", "The crystal lies 61 meV per atom above another structure of this formula, one built by analogy with a form of Nd₂Ti₂O₇, in space group P2_1.", "Another structure of this formula, a measured one (COD 4030878) in space group Fd-3m, lies 52 meV per atom below the crystal."]}, "run_times": {"this_property": ["r²SCAN relaxation in a fixed cell, 6 runs (22 atoms, 160 k-points): from 28 s (4 steps) to 50 s (8 steps) on 16 vCPUs, summing to 3.8 min.", "r²SCAN single point with band energies, 3 runs (22 atoms, 48 k-points): from 10 s to 43 s (both of those: bands at 36 k-points) on 16 vCPUs, summing to 63 s.", "Together these used 77 vCPU-minutes."]}}